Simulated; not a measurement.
{"formula": "YAgO2", "space_group": "P6_3/mmc", "property": "refractive index and optical absorption", "method": {"name": "r²SCAN by independent particles, moved to HSE06's gap, without excitons, local fields, phonons or spin–orbit coupling", "program": "dft", "known_error": "In our tests on 54 crystals with direct gaps over 1.2 eV, it missed the refractive index measured below the gap by 3% on average, while Abbe numbers were about a quarter too high, and absorption near the edge was often only half the measured."}, "notes": ["The onsets share the error of HSE06's gap. In our tests on 80 compounds of Cu or Ag, HSE06 missed the measured gap by 0.35 eV on average, and was usually too narrow.", "The remaining notes are on the crystal's structure and ground state.", "r²SCAN puts Cu's and Ag's filled d levels too high, so such a compound's gap is typically 0.8 to 1.5 eV too narrow, and can close."], "structure": {"cell": {"a": 3.504, "c": 12.408}, "sites": [["Ag", "2c", "1/3", "2/3", 0.25], ["Y", "2a", 0, 0, 0], ["O", "4f", "1/3", "2/3", 0.0841]], "relaxed_in": "r²SCAN", "starting_structure": "a calculated one from the Materials Project"}, "values": {"refractive_index_at_long_wavelengths": 2.06, "electronic_permittivity": 4.23, "refractive_index_at_589_nm": 2.12, "refractive_index_at_589_nm_by_polarisation": {"across c": 2.15, "along c": 2.06}, "birefringence_at_long_wavelengths": 0.068, "birefringence_at_589_nm": 0.088, "abbe_number": 22, "onset_of_direct_absorption_at_1_per_μm_eV": 4.7, "onset_above_band_gap_eV": 0.85, "onset_of_direct_absorption_at_10_per_μm_eV": 4.76, "direct_absorption_at_589_nm_per_μm": 0, "efficiency_of_an_ideal_solar_cell_0.5_μm_thick_by_direct_absorption_percent": 0.0}, "ground_state": {"method": "r²SCAN", "program": "dft", "energy_above_hull_meV_per_atom": 0, "magnetic_order": "none"}, "notes_on_the_results": {"notes": ["Every transition is moved up by 1.13 eV, which makes the least direct gap 4.35 eV, as in HSE06. The band gap in HSE06 is 3.85 eV, and without phonons nothing is absorbed between the two.", "The transition across r²SCAN's least direct gap, at Γ, is forbidden or nearly so: its Kane energy 2|p|²/m is under 0.01 eV. The first transition at that point whose mean Kane energy is 1 eV or more lies 0.88 eV higher.", "Direct absorption that is under 1 per μm, but can still matter in a thick piece, begins at the least direct gap of 4.35 eV.", "Some polarisation reaches 1 per μm at 4.70 eV, and at 4.92 eV all of them do, a spread of 0.23 eV. By axis, it is first reached at 4.70 eV across c and 4.92 eV along c.", "Up to 11 eV, the mean ε₂, smoothed, has peaks of 9.3 at 5.4 eV, 5.2 at 7.0 eV and 4.2 at 9.7 eV."]}, "run_times": {"this_property": ["HSE06 single point with band energies (8 atoms, 98 k-points, bands at 5 k-points): 11 s on 16 vCPUs (AMD EPYC).", "r²SCAN single point with independent-particle optics, 2 runs (8 atoms, 192 k-points): 7 s (1 k-point for the optics, 25 empty bands) and 1.8 min (38 empty bands) on 4 vCPUs (AMD EPYC).", "Together these used 11 vCPU-minutes."]}}